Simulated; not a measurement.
{"formula": "MgScHfS4", "space_group": "Imma", "property": "optical response and colour of a metal", "method": {"name": "r²SCAN", "program": "dft", "known_error": "In our tests on 21 metals, its reflectance near 633 nm missed the measured one by 4 percentage points in the median, but by 19 to 28 in copper, TiN and AuAl₂, and in an earlier test by 38 in VN."}, "notes": ["The spectrum is that of independent particles, without local fields or spin–orbit coupling. The free electrons' damping isn't calculated, but taken as 0.1 eV. The transitions between bands are smeared by 0.1 eV, and their lifetimes, which would smooth peaks and dips, are left out.", "A reflectance is a flat surface's at normal incidence, and the colour is that of its mirror reflection in daylight. They and ε are means over polarisations. The film is free-standing and has that mean ε, and the sunlight is AM1.5G. The sphere is far smaller than the wavelength, and a value for a range is a mean over photon energy.", "The lowest plasmon is taken as the first energy at which ε₁ rises through zero with an ε₂ under 2, or under 5 if that zero is sharp. The strongest peak of energy loss can lie far higher."], "values": {"unscreened_plasma_energy_of_free_electrons_eV": 2.86, "least_unscreened_plasma_energy_over_polarisations_eV": 2.37, "polarisation_of_plasmon_and_onset": "along a", "lowest_plasmon_eV": 1.52, "interband_onset_eV": null, "width_of_clear_window_above_plasmon_eV": 1.49, "reflectance_percent": {"450 nm": 20, "550 nm": 15, "633 nm": 11, "650 nm": 11}, "permittivity_at_633_nm": {"ε1": 4.0, "ε2": 0.38}, "interband_ε2": {"0.5 eV": 2.3, "0.75 eV": 3.0, "1 eV": 2.1, "1.25 eV": 0.79, "1.5 eV": 0.24, "2 eV": 0.27, "3 eV": 0.97, "5 eV": 3.7}, "colour_CIELAB": {"L*": 45, "a*": -2, "b*": -11, "C*": 11}, "sunlight_absorbed_by_an_opaque_piece_percent": 72, "daylight_through_a_10_nm_film_percent": 92, "width_of_hyperbolic_range_eV": 0.17, "absorption_of_a_small_sphere_in_water_um2_per_um3": {"400 to 700 nm": 1.5, "700 to 1350 nm": 16}, "mean_interband_ε2_from_800_to_2500_nm": 1.7}, "structure": {"cell": {"a": 7.393, "b": 7.594, "c": 10.656}, "sites": [["Mg", "4e", 0, 0.25, 0.6251], ["Sc", "4a", 0, 0, 0], ["Hf", "4c", 0.25, 0.25, 0.25], ["S", "8h", 0, 0.0136, 0.2442], ["S", "8i", 0.2376, 0.25, 0.0099]], "relaxed_in": "r²SCAN", "starting_structure": "a calculated one from the Alexandria database"}, "ground_state": {"method": "r²SCAN", "program": "dft", "energy_above_hull_meV_per_atom": 39, "magnetic_order": "none"}, "notes_on_the_results": {"notes": ["The free electrons' plasma energy is 2.86 eV (3.5 along a, 2.4 along b and 2.6 along c). The plasmon is given for light polarised along a, where the crystal conducts best. With the transitions between bands, the lowest plasmon lies at 1.52 eV, where that polarisation's ε₁ rises through zero and ε₂, with the free electrons' part, is 0.51. By axis, the lowest plasmons are: 1.52 eV along a, none under 8 eV (a zero at 1.05 eV is too damped) along b and 1.26 eV along c.", "Up to 8 eV, the mean ε₂ of the transitions between bands has local peaks of 6.9 at 3.6 eV and 9.3 at 6.0 eV. For light polarised along a, the ε₂ of the transitions between bands is already over 1 at 0.3 eV, the lowest energy that is looked at, so no onset is given. But it falls under 1 higher up. Counting only energies below 5 eV, it stays there longest from 1.11 eV, and that stretch ends at 3.01 eV. It stays under 1 from the plasmon up to 3.01 eV, which is a clear window of 1.49 eV.", "At 633 nm, depending on the polarisation, it reflects 6% along a, 14% along b and 13% along c, a contrast of 8 points.", "Between 0.5 and 5 eV, a small sphere of it in water absorbs with its most prominent peak at 1.25 eV, where its cross-section for each volume is 47 μm² per μm³ and ε is −3.3 + 1.1i for the polarisation that absorbs most. The sphere's plasmon needs ε₁ near −3.5 and a small ε₂.", "From 1.29 eV to 1.46 eV the crystal is hyperbolic: ε₁ is negative for one polarisation and positive for another, and in both larger in size than ε₂. The loss matters least at 1.37 eV, where ε is −1.6 + 0.70i along a, 2.0 + 0.93i along b and 1.2 + 0.52i along c. Its lower end is set by the positive ε₁, and just beyond it ε is 1.4 + 1.5i along b. Its upper end is set by the negative ε₁, and just beyond it ε is −0.50 + 0.56i along a."]}, "run_times": {"this_property": ["r²SCAN single point with independent-particle optics (14 atoms, 192 k-points, 96-point k-mesh for the optics, 178 bands, k·p interpolation between the k-points): 2.0 min on 4 vCPUs (AMD EPYC)."]}}